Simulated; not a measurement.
{"formula": "PtPS", "space_group": "Pbcn", "property": "electric field gradients and quadrupole couplings", "method": {"name": "r²SCAN+rVV10", "program": "dft", "known_error": "In our tests on 74 crystals, 83 quadrupole couplings of various elements lay typically 10% from the measured ones, and within 25% four times in five, though small ones can be far off."}, "notes": ["The gradients are for atoms at rest. Vzz is the tensor's principal value of largest size. A coupling is the size of eQVzz/h, for the isotope's tabulated quadrupole moment Q (Stone, IAEA, INDC(NDS)-0833, 2021).", "Spin–orbit coupling is left out, which can move the gradients at and beside Pt. In our tests it moved some heavy elements' by next to nothing, and Bi's in Bi₂Se₃ by over half.", "The remaining notes are on the crystal's structure and ground state.", "The gap in r²SCAN+rVV10 is typically 20 to 30% too narrow, by our tests."], "caution": "Some of these results are doubtful; see the notes after them.", "values": {"sites": {"Pt": {"Vzz_1e21_V_per_m2": null}, "P": {"Vzz_1e21_V_per_m2": -7.55, "asymmetry": 0.99}, "S": {"Vzz_1e21_V_per_m2": -12.5, "asymmetry": 1.0, "isotope": "33S", "quadrupole_coupling_size_MHz": 21.0, "highest_NQR_line_MHz": 12.1}}}, "structure": {"cell": {"a": 13.922, "b": 5.644, "c": 5.668}, "sites": [["Pt", "8d", 0.1095, 0.2461, 0.1584], ["P", "8d", 0.0793, 0.1311, 0.7825], ["S", "8d", 0.1498, 0.3653, 0.5453]], "relaxed_in": "r²SCAN+rVV10", "starting_structure": "a guess, made by putting other elements into another crystal's structure, and relaxing or resizing it with learned potentials"}, "ground_state": {"method": "r²SCAN+rVV10", "program": "dft", "energy_above_hull_meV_per_atom": 12, "magnetic_order": "none"}, "notes_on_the_results": {"notes": ["In 10²¹ V/m², Vzz comes out as +17.7 (asymmetry 0.06) at Pt. That isn't given as a value, since it's what is left of large parts that cancel, on which our codes have disagreed.", "By Löwdin's projections, S's p orbital along the axis of Vzz holds 1.74 electrons, and the two across it 1.37 each on average. These counts move charge from anions to cations, so they compare only between sites with like neighbours, and to about 0.03 electron. In our tests such counts followed large changes of a gradient, but not always those of about 10%.", "Where the asymmetry is near 1, Vzz's sign and axis say little.", "The remaining notes are on the crystal's structure and ground state.", "Learned potentials relaxed some other structures of this formula and put them higher, and DFT didn't calculate them, so one may still be lower."]}, "run_times": {"this_property": ["r²SCAN+rVV10 single point with electric field gradients (24 atoms, 100 k-points): 13 s on 16 vCPUs (AMD EPYC).", "r²SCAN+rVV10 single point (24 atoms, 100 k-points): 19 s on 16 vCPUs (AMD EPYC).", "Together these used 8.5 vCPU-minutes."]}}